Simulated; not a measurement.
{"molecule": "GeH2(vinyl)", "what": "The cross section and rate for the ionisation of dihydrido(vinyl)germanium by electrons, with its polarisability, in the gas", "formula": "C2H5Ge", "ligands": {"vinyl": "vinyl"}, "about": "Each species is calculated as one molecule in vacuum, in its lowest form found. Molecules are chosen to fill series, and some have never been made.", "series": ["The ions of MH2(vinyl), in the gas", "The ions of GeH2X, in the gas", "The ions of GeHₙ(vinyl), in the gas", "The ions of GeH₃₋ₙ(vinyl)ₙ, in the gas"], "method": {"structure": "The lowest form found of the neutral, a doublet, from starts that the learned potential OrbMol-v2 proposed. It was relaxed in ωB97X-D3(BJ), in PySCF.", "cross_section": "The binary-encounter-Bethe (BEB) model of Kim and Rudd (Phys. Rev. A 50, 3954), a formula with no fitted constant, on the binding and kinetic energies of Hartree–Fock orbitals from PySCF 2.15.1. Those are in def2-TZVP. The level with the largest share (96%) of the orbital that ωB97X-D3(BJ)'s ion lacks is moved to ωB97M-V's vertical ionisation energy, as is any that lies above that, and the others keep Hartree–Fock's energies, which are often too deep. The rates depend strongly on those levels, so they're rougher than the peak. It's the total over all the ions that a collision gives, but leaves out excitation followed by autoionisation. Orbitals of like energies are listed together. Atoms beyond Ne have that basis uncontracted, and SBKJC core potentials, after Huo and Kim (Chem. Phys. Lett. 319, 576). Ionisation from those cores is left out.", "on_G₀W₀'s_levels": "The same sum, on ωB97X-D3(BJ)'s orbitals in that basis, with their binding energies from PySCF's G₀W₀ (density-fitted, by analytic continuation), and with no level moved. Each estimates a band of the photoelectron spectrum, without spin–orbit coupling, though beyond about 20 eV a real band often breaks up into satellites. Levels that DFT puts deeper than 40 eV only keep DFT's energies, and are marked so. A level's make-up is Löwdin's, in the free atoms' orbitals. Each spin has levels of its own, which only roughly stand for the ion's multiplets.", "dipole_and_polarisability": "ωB97M-V without its VV10 term, in PySCF, with all electrons in x2c-TZVPPall and diffuse functions. The polarisability is the electronic part alone, from the dipole in small static fields."}, "checks_against_measurements": ["On 13 measured peak cross sections of main-group molecules (etchants, CO2 and halides of Si, Ga, Ge and Sn), BEB on Hartree–Fock's levels is off by a mean of 1.54 Å² (20.6%), and it misses the limits that were set beforehand (20% in values, 50% in their differences, and 85% of those with the right sign). Its mean signed error is -9.8%, and its largest is 3.71 Å². Its differences between related molecules are 38% off, and 10 of the 11 that are clearly not zero have the right sign. On those 13, BEB on G₀W₀'s levels is off by 22.7%, and misses the limits too. On 7 more (alcohols, oxides of nitrogen and C2H2), which are too few to judge, the two are off by 12.5% and 20.6%, or 16.1% and 19.5% with a rough value for SiMe4.", "The rates, and the cross sections away from the peak, aren't checked.", "On 240 measured photoelectron bands up to 20 eV, of 50 small closed-shell molecules with no metal (matched in order), G₀W₀ is off by a mean of 0.24 eV (1.6%) and at most 1.0 eV, which passes the limit of 3% that was set beforehand. On 58 measured first bands of closed shells, many with heavy atoms, G₀W₀ is off by a mean of 0.15 eV (1.3%) and at most 0.5 eV, which passes the limit of 3% that was set beforehand. Radicals' aren't checked.", "On 16 measured polarisabilities (of hydrides, halides, three metallocenes and OsO4), ωB97M-V is off by a mean of 0.31 Å³ (3.6%), which passes the limit of 6% that was set beforehand, as do its trends. It had no case like this one, so this counts as unchecked."], "vertical_ionisation_energy_eV": {"ωB97M-V": 7.82, "PBE0-D3(BJ)": 7.86, "r²SCAN-D4": 7.95, "B2GP-PLYP-D3(BJ)": 7.78, "CCSD(T)": 7.89}, "Hartree–Fock_orbitals_[binding_eV,kinetic_eV,electrons]": [[8.4, 15.6, 1, "moved to the ionisation energy"], [10.8, 25.6, 1], [11.2, 24.9, 1], [12.1, 24.8, 2], [12.5, 14.5, 1], [12.8, 14.5, 1], [15.3, 29.3, 2], [17.0, 27.5, 2], [18.6, 16.6, 1], [19.4, 18.5, 1], [21.5, 30.8, 1], [21.9, 27.0, 1], [28.3, 40.1, 2], [305.7, 435.9, 4]], "BEB_cross_section_Å²": {"8 eV": 0.0318, "10 eV": 0.394, "12 eV": 0.838, "15 eV": 2.09, "20 eV": 4.16, "30 eV": 7.04, "50 eV": 9.03, "70 eV": 9.21, "100 eV": 8.67, "200 eV": 6.56, "500 eV": 3.71, "1000 eV": 2.21}, "its_peak": {"eV": 64, "Å²": 9.23}, "BEB_rate_coefficient_for_Maxwellian_electrons_m³_per_s": {"kT = 2 eV": {"value": 5.1e-16, "with_the_methods'_highest_and_lowest_ionisation_energies": [4.7e-16, 5.2e-16]}, "kT = 3 eV": {"value": 3.1e-15, "with_the_methods'_highest_and_lowest_ionisation_energies": [3e-15, 3.1e-15]}, "kT = 5 eV": {"value": 1.6e-14, "with_the_methods'_highest_and_lowest_ionisation_energies": [1.6e-14, 1.7e-14]}, "kT = 10 eV": {"value": 7.4e-14, "with_the_methods'_highest_and_lowest_ionisation_energies": [7.3e-14, 7.4e-14]}}, "on_G₀W₀'s_levels": {"G₀W₀_levels_[binding_eV,kinetic_eV,electrons,make-up]": [[8.0, 16.1, 1, "67% Ge 4p"], [10.6, 26.8, 1, "91% C 2p"], [10.9, 26.5, 1, "80% C 2p"], [11.5, 25.0, 2, "48% C 2p, 29% H 1s"], [12.1, 14.9, 1, "58% H 1s, 38% Ge 4p"], [12.4, 15.2, 1, "57% H 1s, 37% Ge 4p"], [14.3, 30.5, 2, "57% C 2p, 32% H 1s"], [15.7, 27.5, 2, "59% C 2p, 30% H 1s"], [17.3, 18.1, 1, "33% C 2p, 31% H 1s"], [17.8, 20.7, 1, "32% H 1s, 30% C 2p"], [19.4, 29.2, 1, "29% C 2s, 28% H 1s"], [19.6, 26.0, 1, "26% H 1s, 25% C 2s"], [24.5, 40.4, 2, "65% C 2s"], [279.8, 435.4, 4, "99% C 1s", "DFT's"]], "BEB_cross_section_Å²": {"10 eV": 0.335, "12 eV": 0.849, "15 eV": 2.25, "20 eV": 4.57, "30 eV": 7.7, "50 eV": 9.76, "70 eV": 9.91, "100 eV": 9.3, "200 eV": 7.0, "500 eV": 3.95, "1000 eV": 2.35}, "its_peak": {"eV": 62, "Å²": 9.95}, "BEB_rate_coefficient_for_Maxwellian_electrons_m³_per_s": {"kT = 2 eV": 5e-16, "kT = 3 eV": 3.2e-15, "kT = 5 eV": 1.8e-14, "kT = 10 eV": 8e-14}, "agreement": "Its first level, at 8.00 eV, is 2% above ωB97M-V's vertical ionisation energy. Its peak is 8% above that on Hartree–Fock's levels, and its rate at kT = 3 eV is 4% above theirs."}, "in_ωB97M-V": {"dipole_moment_D": 0.67, "mean_polarisability_Å³": 9.35}, "atoms_in_ωB97X-D3(BJ)_Å": "Ge 0.000 0.000 0.000; H -0.550 0.063 1.436; H -0.285 1.302 -0.772; C 2.706 0.122 -0.950; C 1.881 -0.403 -0.044; H 2.362 0.842 -1.689; H 3.762 -0.136 -0.984; H 2.271 -1.127 0.667", "run_times": ["ωB97X-D3(BJ) relaxations of a neutral species, with its vibrations, and its single points in four functionals and with spin–orbit coupling, and its ions at that structure, its Hartree–Fock orbitals and its dipole in small fields, in PySCF (8 atoms): 477 s on 4 vCPUs (AMD EPYC).", "ωB97X-D3(BJ) single points of a neutral and its cation, with the neutral's Hartree–Fock orbitals and G0W0 levels, in PySCF (8 atoms): 29 s on 4 vCPUs (AMD EPYC)."]}